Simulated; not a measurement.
{"formula": "K2TiF6", "space_group": "P6_3mc", "property": "dielectric response", "method": {"name": "r²SCAN perturbation theory, at 0 K", "program": "dft", "known_error": "In our tests against measurements, in r²SCAN, electronic permittivities under 5, in transition metals' compounds, were typically 10% off (4 crystals), and static ones under 20 were 4% off (85, mostly measured at room temperature)."}, "notes": ["The indices and the reflectance, at normal incidence, hold well below the gap and above the vibrations, and the polarisability is by Clausius and Mossotti's relation. A single permittivity is a mean over directions, and the single index and the reflectance follow from the mean electronic permittivity. The principal indices are listed lowest first, and the birefringence is their spread.", "Tensors have x along a and y in the plane of a and b, and a Born tensor is that of the atom at its site's listed position, with a row for each direction of the field. An element's sites are numbered in the structure's order.", "The listed frequencies are harmonic, at Γ and transverse, with each degenerate set given once. Stability away from Γ wasn't calculated.", "The static permittivity is for a cell that keeps its shape, so it leaves out any part from a piezoelectric strain.", "The remaining notes are on the crystal's structure and ground state.", "The gap of a halide in r²SCAN is typically 25 to 35% too narrow, by our tests."], "caution": "Some of these results are doubtful; see the notes after them.", "structure": {"cell": {"a": 5.784, "c": 9.248}, "sites": [["K", "2a", 0, 0, 0], ["K", "2b", "1/3", "2/3", 0.2263], ["Ti", "2b", "1/3", "2/3", 0.8389], ["F", "6c", 0.1758, 0.8242, 0.731], ["F", "6c", 0.4837, 0.5163, 0.9595]], "relaxed_in": "r²SCAN", "starting_structure": "a calculated one from the Materials Cloud three-dimensional crystals database, as copied in the data set Massive Atomic Diversity"}, "values": {"static_permittivity": 7.47, "electronic_permittivity": 2.19, "ionic_permittivity": 5.27, "refractive_index": 1.48, "principal_refractive_indices": [1.47, 1.486, 1.486], "birefringence": 0.015, "reflectance_below_the_gap": 0.038, "electronic_polarisability_Å3_per_formula_unit": 9.1, "static_permittivity_tensor": [[7.74, 0, 0], [0, 7.74, 0], [0, 0, 6.92]], "electronic_permittivity_tensor": [[2.21, 0, 0], [0, 2.21, 0], [0, 0, 2.16]], "born_charges_e": [{"site": "K1", "mean": 1.24, "tensor": [[1.26, 0, 0], [0, 1.26, 0], [0, 0, 1.21]]}, {"site": "K2", "mean": 1.17, "tensor": [[1.17, 0, 0], [0, 1.17, 0], [0, 0, 1.18]]}, {"site": "Ti", "mean": 4.19, "tensor": [[4.28, 0, 0], [0, 4.28, 0], [0, 0, 4.03]]}, {"site": "F1", "mean": -1.12, "tensor": [[-1.36, 0.34, -0.5], [0.34, -0.97, 0.29], [-0.5, 0.29, -1.04]]}, {"site": "F2", "mean": -1.08, "tensor": [[-1.24, 0.3, -0.43], [0.3, -0.9, 0.25], [-0.38, 0.22, -1.1]]}], "infrared_active_frequencies_cm-1": [71, 107, 112, 119, 126, 154, 266, 285, 293, 298, 483, 564, 568, 606], "permittivity_that_each_adds": [0.26, 0.71, 1.82, 0.49, 0.85, 0.0, 0.09, 0.14, 0.06, 0.05, 0.0, 0.55, 0.24, 0.0], "other_optical_frequencies_cm-1": [29, 47, 63, 67, 97, 103, 114, 124, 134, 157, 163, 167, 271, 278, 297, 313, 475, 581, 605, 661], "highest_polar_longitudinal_frequency_cm-1": 671}, "measured": ["Measured on K2TiF6 (trigonal, P-3m1): highest zone-centre phonon 614 cm⁻¹ (powder, Raman and INS).", "Measured on K2TiF6 (P-3m1): refractive index 1.475 (at 589 nm)."], "ground_state": {"method": "r²SCAN", "program": "dft", "energy_above_hull_meV_per_atom": 11, "magnetic_order": "none"}, "notes_on_the_results": {"notes": ["Of the 5.27 that the ions add to the mean permittivity, 1.82 comes from the vibration at 112 cm⁻¹ (kinetic energy 80% K and 18% F), 0.85 from that at 126 cm⁻¹ (84% K and 14% F) and 0.71 from that at 107 cm⁻¹ (83% K and 14% F). The lowest vibration that adds 0.1 or more is at 71 cm⁻¹ (99% F), and adds 0.26. The polar vibrations' mean frequency, weighted by what each adds and taken over inverse squares, is 122 cm⁻¹.", "The lowest optical vibration's kinetic energy is 100% F, and the highest one's 55% F and 44% Ti.", "The lowest vibration at Γ, at 29 cm⁻¹, is too near zero to tell whether the crystal would distort.", "The remaining notes are on the crystal's structure and ground state.", "The crystal lies 11 meV per atom above another structure of this formula, a measured one (COD 2310962) in space group P-3m1."]}, "run_times": {"this_property": ["r²SCAN DFPT Γ-point phonons, permittivity and Born charges with their ground state (18 atoms, 48 k-points, further k-points of its own for the field's response): 2.0 min on 4 vCPUs (Intel Xeon 6975P-C)."]}}